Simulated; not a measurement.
{"fragment": "HiPr-amd", "formula": "C8H18N2", "abbreviations": {"HiPr-amd": "N,N'-diisopropylacetamidine, C8H18N2"}, "face": "Cu(111)", "about": "Part of a network of reactions for the thermal atomic layer deposition of Cu on itself. The slab was cut from the crystal at rev-vdW-DF2's lattice (a = 3.608 Å), and is 6.2 Å thick, with its lowest 50% of atoms held. In rev-vdW-DF2's tests of this slab with Cl, CO and an adatom, a finer k-mesh than the energies' moved an energy of adsorption by up to 0.02 eV (1.4%), a wider cell (where the site was the same) by 0.03 eV (2.2%), and more held layers by 0.04 eV (3.0%), where the percentages are of those energies' mean size.", "method": "Plane-wave PAW DFT. rev-vdW-DF2 made the structures and vibrations, from starts that learned potentials proposed, and r²SCAN+rVV10, optB88-vdW and RPBE are single points on those structures. optB88-vdW is close kin to rev-vdW-DF2, so their agreement shows little, and RPBE has no dispersion, so it binds large fragments too weakly. A star marks what is adsorbed. Each fragment is alone in its cell on a clean face, where a film that grows is crowded and rough. Energies are electronic, with no zero-point energy unless they say so. The slab is Cu100, with its lowest 50 atoms held, in a cell of 1.41 nm² by 25 Å, with a dipole correction. Its k-mesh is 2×2 shifted for structures and 3×3 shifted for energies, which are extrapolated from a Gaussian smearing of 0.2 eV. Each energy had a search for lower electronic states. rev-vdW-DF2's also tested for a magnet, and the other methods have spin only where it found one. Free molecules and solids were relaxed in rev-vdW-DF2 too, in cells and meshes of their own, and each method has one cutoff for them and the slab. Atoms count as bonded within 1.22 times the sum of their covalent radii plus 0.1 Å, and hollows of different stacking aren't told apart. Wavenumbers are with the slab held still, so by the reduced mass the stretch of a bond to one of its atoms is too low, by up to about half where that atom is much the lighter.", "search": "The learned potential PET-MAD relaxed 112 starts, which were made by docking it at random sites. It then tried 96 changes to the lowest. Another learned potential relaxed 144 more starts. DFT relaxed 4 of the proposed structures.", "known_errors": ["Against 9 binding energies of H, O and small molecules on Ru, Rh and Ir, derived from measurements, the mean absolute error was 0.33 eV (29% of the mean size) in rev-vdW-DF2, 0.49 (43%) in r²SCAN+rVV10, 0.33 (29%) in optB88-vdW and 0.29 (25%) in RPBE. In rev-vdW-DF2, all of them were too strong. RPBE's error is mostly that of NH₃ and two alkanes, which it binds too weakly or not at all. In rev-vdW-DF2, 7 differences between them of over 0.2 eV (0.61 on average) were 25% off, and 100% had the right sign. So rev-vdW-DF2 missed our pass mark (0.2 eV and 25%, with differences under 50% off and 85% right in sign). Trends between faces are barely tested. No measured case had a halogen, a precursor or a large ligand, or was on Mo or a compound.", "A random 75 early fragments were searched again, about three times as hard and from another seed. In rev-vdW-DF2 that found a state over 0.1 eV lower (3% of a mean formation energy) in 6 of them, by at most 0.8 eV. The larger ones among them had had about 50 to 65 starts on PET-MAD, where later ones have 112."], "adsorption_energy_eV": {"reaction": "HiPr-amd(g) → HiPr-amd*", "rev-vdW-DF2": -1.07, "r²SCAN+rVV10": -1.36, "optB88-vdW": -1.24, "RPBE": 0.47, "range": "1.83 eV, 177% of their mean size (0.29 eV without RPBE)", "signs": "differ, but only by RPBE's"}, "formation_energy_eV": {"reaction": "8 CH4(g) + 2 NH3(g) → HiPr-amd* + 10 H2(g)", "rev-vdW-DF2": 5.62, "r²SCAN+rVV10": 6.24, "optB88-vdW": 5.39, "RPBE": 8.72, "range": "3.33 eV, 51% of their mean size (0.85 eV without RPBE)", "signs": "agree"}, "desorption": {"about": "Whole, by detailed balance with an ideal gas, assuming that every collision sticks with no barrier, on 15 sites a nm². It may react sooner. The adsorbate's atoms vibrate harmonically on a rigid slab, with imaginary modes and those under 50 cm⁻¹ raised to that, which understates the entropy of what is loosely bound.", "°C": [200, 300, 400], "rev-vdW-DF2_zero_point_change_on_adsorbing_eV": 0.01, "free_energy_of_adsorption_at_10_Pa_eV": {"rev-vdW-DF2": [0.36, 0.65, 0.94], "r²SCAN+rVV10": [0.07, 0.36, 0.65], "optB88-vdW": [0.18, 0.47, 0.76]}, "log10_rate_constant_per_s": {"rev-vdW-DF2": [7.7, 9.5, 10.8], "r²SCAN+rVV10": [4.6, 6.9, 8.6], "optB88-vdW": [5.8, 8.0, 9.5], "range": [3.1, 2.6, 2.2]}, "unbound_at_this_structure_or_too_weakly_bound_for_a_rate_in": ["RPBE"]}, "in_rev-vdW-DF2": {"bonded": "N to 1 Cu", "bonds_to_the_slab_Å": {"N6–Cu(s)": [2.08]}, "own_bonds_Å": {"C1–C5": 1.51, "C5–N6": 1.31, "N6–C7": 1.48, "C7–C9": 1.53, "C7–C13": 1.53, "C5–N17": 1.35, "N17–C19": 1.47, "C19–C21": 1.53, "C19–C25": 1.53}, "bader_charge_e": 0.04, "bader_charges_e": {"C1": 0.02, "C5": 1.06, "N6": -1.1, "C7": 0.33, "C9": 0.01, "C13": 0.02, "N17": -1.12, "C19": 0.38, "C21": 0.02, "C25": 0.01}, "work_function_eV": {"clean": 5.04, "with_it": 3.78}, "d_band_centre_of_the_bonded_atoms_when_clean_eV": -2.45, "largest_move_of_a_slab_atom_Å": 0.37, "wavenumbers_cm-1": "17 37 47 55 75 80 94 114 125 151 171 183 202 225 238 266 293 311 362 401 416 442 460 491 535 594 667 764 810 858 891 899 912 926 926 988 1010 1016 1104 1112 1117 1144 1152 1174 1253 1288 1296 1313 1345 1347 1349 1365 1368 1379 1415 1419 1421 1425 1427 1430 1442 1444 1446 1450 1457 1566 2677 2895 2918 2924 2937 2956 2965 2984 2988 2995 3000 3008 3009 3011 3015 3023 3144 3183", "poses_and_their_eV_above_it_on_the_structures_mesh": [["N to 1 Cu", 0.0], ["N to 1 Cu", 0.02], ["N to 1 Cu", 0.1], ["N to 1 Cu (×2)", 0.29]], "structure_Å": "C1 0.00 0.00 4.83; H2 -0.18 -1.05 5.07; H3 -0.71 0.61 5.40; H4 1.01 0.25 5.18; C5 -0.12 0.29 3.35; N6 -0.39 -0.60 2.43; C7 -0.84 -1.97 2.81; H8 -1.10 -2.43 1.82; C9 0.27 -2.88 3.35; H10 1.18 -2.78 2.73; H11 0.54 -2.69 4.39; H12 -0.07 -3.93 3.28; C13 -2.16 -2.01 3.58; H14 -2.90 -1.36 3.09; H15 -2.55 -3.04 3.57; H16 -2.06 -1.70 4.63; N17 0.06 1.59 3.01; H18 -0.03 1.80 2.01; C19 0.63 2.65 3.85; H20 0.37 2.42 4.90; C21 -0.02 3.98 3.49; H22 -1.12 3.93 3.60; H23 0.21 4.26 2.45; H24 0.36 4.78 4.14; C25 2.16 2.70 3.72; H26 2.58 3.47 4.39; H27 2.62 1.73 3.96; H28 2.44 2.96 2.68; Cu(s) -0.26 -0.35 0.37"}, "run_times": ["a search for a fragment's poses with the learned potential PET-MAD (128 atoms): 1,609 s on 16 vCPUs (Intel Xeon).", "relaxations with a learned potential, and not DFT (128 atoms): 29 s on one shared H100.", "rev-vdW-DF2 relaxation of a slab, 5 runs (100 to 128 atoms): 52 to 1,805 s each on 16 vCPUs (AMD EPYC, Intel Xeon).", "rev-vdW-DF2 single point on a slab, with a search for lower electronic states, 3 runs (100 to 128 atoms): 39 to 812 s each on 16 vCPUs (AMD EPYC, Intel Xeon).", "r²SCAN+rVV10 single point on a slab, with a search for lower electronic states, 2 runs (100 to 128 atoms): 264 to 429 s each on 16 vCPUs (AMD EPYC).", "optB88-vdW single point on a slab, with a search for lower electronic states, 2 runs (100 to 128 atoms): 194 to 253 s each on 16 vCPUs (Intel Xeon).", "RPBE single point on a slab, with a search for lower electronic states, 2 runs (100 to 128 atoms): 118 to 304 s each on 16 vCPUs (Intel Xeon).", "rev-vdW-DF2 force constants of an adsorbate by finite differences in the DFT code, 5 runs (128 atoms): 1,002 to 2,415 s each on 16 vCPUs (AMD EPYC, Intel Xeon)."]}